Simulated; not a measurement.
{"formula": "NaTl2MnBr6", "space_group": "P-1", "property": "magnetic ground state among collinear orders", "method": {"name": "r²SCAN+U+rVV10 (U = 1.7 eV on Mn)", "program": "dft", "known_error": "On oxides and halides with a U in our tests, it told rightly whether a magnet has a net moment or is an antiferromagnet in 158 of 184, missed measured ordered moments by 0.3 μB on average, and gave an order to 10 of 11 that really have none. Its competing phases and elements may have used any of our builds. Put on one zero, their energies agreed within 0.13 meV per atom in nine of ten, but about one magnetic run in fifty ended in another state."}, "notes": ["The moments are spins alone, and a site's is that within a sphere whose radius is about 0.4 of its atom's shortest bond.", "A label such as Br1 counts that element's sites, in the structure's order.", "The values with spin–orbit coupling rest on a further run, with no atom moved and the spins started along c. All the others leave it out.", "In our tests on five chlorides and bromides, the gap in r²SCAN with a U was up to 1.5 eV too narrow."], "caution": "Some of these results are doubtful; see the notes after them.", "structure": {"cell": {"a": 7.089, "b": 7.498, "c": 7.554, "alpha": 59.94, "beta": 63.05, "gamma": 63.8}, "sites": [["Na", "1a", 0, 0, 0], ["Tl", "2i", 0.2502, 0.2253, 0.2734], ["Mn", "1h", 0.5, 0.5, 0.5], ["Br", "2i", 0.1857, 0.3464, 0.6809], ["Br", "2i", 0.2596, 0.7897, 0.7026], ["Br", "2i", 0.3486, 0.761, 0.193]], "relaxed_in": "r²SCAN+U+rVV10 (U = 1.7 eV on Mn)", "starting_structure": "a calculated one from the Alexandria database"}, "values": {"magnetic_order": "ferromagnetic", "kind_of_order_is_decided_in_this_method": true, "net_moment_μB_per_formula_unit": 4.0, "magnetisation_T": 0.16, "site_moments_μB": {"Mn": 3.99, "Br1": -0.06, "Br3": -0.06}, "with_spin_orbit": {"sizes_of_spin_moments_μB": {"Mn": 4.0}, "net_spin_moment_μB_per_formula_unit": 4.01}, "without_it_on_the_same_k_points": {"sizes_of_spin_moments_μB": {"Mn": 3.99}, "net_spin_moment_μB_per_formula_unit": 4.0}, "list_of_orders": [{"order": "parallel spins", "energy_meV_per_magnetic_atom": 0}, {"order": "spins opposed in none of the Mn–Mn pairs at 7.09 Å, none at 7.50 Å and half at 7.52 Å", "energy_meV_per_magnetic_atom": 3.1}, {"order": "spins opposed in none of the Mn–Mn pairs at 7.09 Å, all at 7.50 Å and all at 7.52 Å", "energy_meV_per_magnetic_atom": 4.7}, {"order": "spins opposed in all of the Mn–Mn pairs at 7.09 Å, none at 7.50 Å and none at 7.52 Å", "energy_meV_per_magnetic_atom": 5.9}]}, "ground_state": {"method": "r²SCAN+U+rVV10", "program": "dft", "energy_above_hull_meV_per_atom": 76}, "notes_on_the_results": {"notes": ["By their coarse meshes of k-points, the list's energies can be several meV off.", "This is the lowest state found from nine collinear starts. The list's distances and energies, per Mn, are from rougher runs with fewer k-points, on the structure relaxed from parallel spins. With the two compared states relaxed and with the full k-points, the best other state of short period (spins opposed in none of the pairs at 7.09 Å, all at 7.50 Å and all at 7.52 Å) lies 4.4 meV per Mn higher. An order that turns over less often, as with two layers up and two down, or unevenly, as with one spin in four, lies closer to parallel spins, at +3.0 meV per Mn with the full k-points, but isn't counted as the best other state. The list leaves out further states, from +6.2 up.", "The electrons with a U may settle in several states, and this is the lowest that a search found in this cell."]}}